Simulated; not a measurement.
{"material": "RuAl(110) on HfSiO₄(100) (zircon structure)", "family": "metal films on ceramics with which they would react", "design": {"metal": "RuAl(110)", "substrate": "HfSiO4(100)"}, "interface": "RuAl(110) on HfSiO₄(100) (zircon structure)", "metal_structure": "caesium chloride", "model": "A clean film on a clean face, at 0 K. It is strained to a common cell with at least six of its atoms to a layer, and never to a smaller one or a multiple of that, even where the two lattices match, so it usually meets the face at many different sites. The work of adhesion is the work to part them, or twice the metal's surface energy if that is less. The contact angle follows from it by the Young–Dupré equation.", "method": "r²SCAN+rVV10 with PAW at 450 eV, in the DFT code. The learned potential PET-MAD searched for the face's reconstruction and the film's placing, and DFT relaxed the lowest that it found, with the ceramic's lower half held and the film's outer layers rigid. There is no dipole correction. Each material's crystal and surface energy, and an insulator's band edges, were calculated once beforehand, and aren't among this design's timed runs.", "check_against_measurements": {"summary": "This method failed its check. On 45 pairs that would react, changes in the work of adhesion were 1.3 J/m² from those of liquid drops, mostly read at second hand, where 0.45 was allowed and predicting none gives 0.94. Under half of the large changes had the right sign. The drops' works were divided by 0.78, for temperature. A real drop lies on the products of its reaction, while this film lies on the unreacted crystal. The angle was not scored, and the height and any barrier are unchecked.", "properties": {}}, "warnings": ["The film is perfectly ordered, and none of its elements is let gather at a face. Its contact angle is only formal."], "work_of_adhesion_J_per_m2": 1.0, "work_to_part_J_per_m2": 1.0, "work_to_part_before_sides_relax_J_per_m2": 1.42, "work_to_part_by_PET_MAD_J_per_m2": 0.69, "given_back_as_sides_relax_J_per_m2": {"film": 0.04, "ceramic": 0.38}, "contact_angle_degrees": 129, "metal_surface_energy_J_per_m2": 2.7, "ceramic_surface_energy_mean_of_both_faces_J_per_m2": 1.37, "first_layer_above_highest_ceramic_atom_angstrom": 1.83, "first_layer_to_nearest_ceramic_atom": {"Al–O": {"least_angstrom": 1.88, "mean_angstrom": 2.69, "film_atoms": 6, "film_atoms_near_the_least": 3, "near_means_within_angstrom": 0.35}, "Al–Hf": {"least_angstrom": 3.26, "mean_angstrom": 3.61, "film_atoms": 6, "film_atoms_near_the_least": 3, "near_means_within_angstrom": 0.35}, "Al–Si": {"least_angstrom": 3.19, "mean_angstrom": 3.59, "film_atoms": 6, "film_atoms_near_the_least": 3, "near_means_within_angstrom": 0.35}, "Ru–O": {"least_angstrom": 2.11, "mean_angstrom": 2.61, "film_atoms": 6, "film_atoms_near_the_least": 3, "near_means_within_angstrom": 0.35}, "Ru–Hf": {"least_angstrom": 3.06, "mean_angstrom": 3.52, "film_atoms": 6, "film_atoms_near_the_least": 3, "near_means_within_angstrom": 0.35}, "Ru–Si": {"least_angstrom": 3.24, "mean_angstrom": 3.54, "film_atoms": 6, "film_atoms_near_the_least": 3, "near_means_within_angstrom": 0.35}}, "in_the_top_angstrom_of_a_cell_of_the_bare_face": "2 O", "area_angstrom2": 78.3, "film_principal_strains": [0.0398, 0.0017], "angle_as_laid_between_film_shortest_in_plane_bond_and_face_shortest_repeat_degrees": 55.7, "k_mesh": [4, 2, 1], "electron_barrier_with_HSE06_edges_eV": 2.59, "ceramic_HSE06_gap_on_its_mesh_eV": 7.3, "barrier_range_over_the_middle_atoms_eV": 0.53, "barrier_definition": "The bulk's HSE06 conduction edge, lined up on the electrostatic potential at the slab's middle atoms, less the slab's r²SCAN+rVV10 Fermi level. The range is the span of those atoms' line-ups. That span is between single sites of a thin, relaxed slab, and isn't the mean's error. In 173 test designs the innermost atoms alone moved the mean by at most about 0.25 eV.", "bulk_HSE06_and_r2SCAN_edges_seconds_on_16_CPUs": 36, "crystals": ["RuAl is indexed in Pm-3m, with a = 2.977 Å, as DFT relaxed it. It started from the Crystallography Open Database's entry 1527371, which PET-MAD relaxed first."], "structure_relaxed_by_PET_MAD": {"cell_angstrom": [[5.964, 0.0, 0.0], [0.0, 13.133, 0.0], [0.0, 0.0, 28.027]], "elements": ["O", "O", "O", "O", "Hf", "Hf", "Si", "Si", "O", "O", "O", "O", "Hf", "Hf", "Si", "Si", "O", "O", "O", "O", "O", "O", "O", "O", "O", "O", "O", "O", "Hf", "Hf", "Si", "Si", "O", "O", "O", "O", "Hf", "Hf", "Si", "Si", "O", "O", "O", "O", "O", "O", "O", "O", "O", "O", "O", "O", "Hf", "Hf", "O", "O", "Si", "Si", "O", "O", "Hf", "Hf", "Si", "Si", "O", "O", "O", "O", "O", "O", "O", "O", "Al", "Al", "Al", "Al", "Al", "Al", "Ru", "Ru", "Ru", "Ru", "Ru", "Ru", "Al", "Al", "Al", "Al", "Al", "Al", "Ru", "Ru", "Ru", "Ru", "Ru", "Ru", "Al", "Al", "Al", "Al", "Al", "Al", "Ru", "Ru", "Ru", "Ru", "Ru", "Ru", "Al", "Al", "Al", "Al", "Al", "Al", "Ru", "Ru", "Ru", "Ru", "Ru", "Ru"], "positions_angstrom": [[2.48, 1.641, 5.5], [2.48, 8.208, 5.5], [3.483, 4.925, 5.5], [3.483, 11.491, 5.5], [5.156, 4.925, 6.723], [5.156, 11.491, 6.723], [3.689, 1.642, 6.557], [3.689, 8.208, 6.557], [4.838, 2.825, 6.553], [4.838, 9.391, 6.553], [4.838, 0.458, 6.553], [4.838, 7.025, 6.553], [0.808, 1.642, 6.723], [0.808, 8.208, 6.723], [2.274, 4.925, 6.557], [2.274, 11.491, 6.557], [1.126, 6.108, 6.553], [1.126, 12.674, 6.553], [1.126, 3.742, 6.553], [1.126, 10.308, 6.553], [2.705, 1.642, 7.901], [2.705, 8.208, 7.901], [3.259, 4.925, 7.901], [3.259, 11.492, 7.901], [5.618, 4.925, 8.747], [5.618, 11.492, 8.747], [0.346, 1.642, 8.747], [0.346, 8.208, 8.747], [2.237, 1.642, 9.956], [2.237, 8.208, 9.956], [0.746, 4.925, 9.956], [0.746, 11.492, 9.956], [1.82, 6.139, 9.956], [1.82, 12.706, 9.956], [1.82, 3.711, 9.956], [1.82, 10.277, 9.956], [3.728, 4.925, 9.956], [3.728, 11.492, 9.956], [5.219, 1.642, 9.956], [5.219, 8.208, 9.956], [4.144, 2.856, 9.956], [4.144, 9.423, 9.956], [4.144, 0.427, 9.956], [4.144, 6.994, 9.956], [5.654, 4.928, 11.191], [5.647, 11.493, 11.204], [0.315, 1.618, 11.201], [0.315, 8.235, 11.202], [2.64, 1.601, 12.085], [2.64, 8.249, 12.086], [3.297, 4.93, 12.006], [3.309, 11.494, 12.043], [5.244, 4.927, 13.241], [5.19, 11.495, 13.239], [4.836, 2.838, 13.197], [4.772, 9.424, 13.395], [3.715, 1.671, 13.298], [3.715, 8.183, 13.299], [4.774, 0.434, 13.394], [4.839, 7.019, 13.203], [0.732, 1.657, 13.249], [0.733, 8.198, 13.248], [2.268, 4.926, 13.257], [2.211, 11.494, 13.238], [1.168, 6.13, 13.296], [1.133, 12.706, 13.268], [1.166, 3.724, 13.287], [1.135, 10.281, 13.269], [2.627, 1.849, 14.512], [2.63, 8.013, 14.515], [3.455, 4.925, 14.353], [3.306, 11.503, 14.431], [6.098, 11.508, 16.398], [6.001, 7.087, 16.349], [6.002, 15.933, 16.344], [9.105, 11.508, 16.288], [9.036, 7.167, 16.292], [9.038, 15.846, 16.291], [7.598, 13.722, 16.247], [7.598, 9.296, 16.247], [7.501, 4.942, 16.346], [4.666, 13.69, 16.291], [4.663, 9.329, 16.292], [4.431, 4.944, 16.195], [6.088, 13.697, 18.336], [6.089, 9.323, 18.336], [6.041, 4.943, 18.347], [9.064, 13.693, 18.322], [9.063, 9.325, 18.323], [9.033, 4.943, 18.353], [7.58, 11.511, 18.341], [7.555, 7.136, 18.348], [7.556, 15.885, 18.348], [4.578, 11.509, 18.371], [4.564, 7.13, 18.371], [4.565, 15.889, 18.37], [6.067, 11.509, 20.422], [6.067, 7.131, 20.422], [6.067, 15.886, 20.422], [9.049, 11.509, 20.422], [9.049, 7.131, 20.422], [9.049, 15.886, 20.422], [7.558, 13.698, 20.422], [7.558, 9.32, 20.422], [7.558, 4.942, 20.422], [4.576, 13.698, 20.422], [4.576, 9.32, 20.422], [4.576, 4.942, 20.422], [6.067, 13.698, 22.527], [6.067, 9.32, 22.527], [6.067, 4.942, 22.527], [9.049, 13.698, 22.527], [9.049, 9.32, 22.527], [9.049, 4.942, 22.527], [7.558, 11.509, 22.527], [7.558, 7.131, 22.527], [7.558, 15.886, 22.527], [4.576, 11.509, 22.527], [4.576, 7.131, 22.527], [4.576, 15.886, 22.527]]}, "structure_relaxed_by_DFT": {"cell_angstrom": [[5.964, 0.0, 0.0], [0.0, 13.133, 0.0], [0.0, 0.0, 28.027]], "elements": ["O", "O", "O", "O", "Hf", "Hf", "Si", "Si", "O", "O", "O", "O", "Hf", "Hf", "Si", "Si", "O", "O", "O", "O", "O", "O", "O", "O", "O", "O", "O", "O", "Hf", "Hf", "Si", "Si", "O", "O", "O", "O", "Hf", "Hf", "Si", "Si", "O", "O", "O", "O", "O", "O", "O", "O", "O", "O", "O", "O", "Hf", "Hf", "O", "O", "Si", "Si", "O", "O", "Hf", "Hf", "Si", "Si", "O", "O", "O", "O", "O", "O", "O", "O", "Al", "Al", "Al", "Al", "Al", "Al", "Ru", "Ru", "Ru", "Ru", "Ru", "Ru", "Al", "Al", "Al", "Al", "Al", "Al", "Ru", "Ru", "Ru", "Ru", "Ru", "Ru", "Al", "Al", "Al", "Al", "Al", "Al", "Ru", "Ru", "Ru", "Ru", "Ru", "Ru", "Al", "Al", "Al", "Al", "Al", "Al", "Ru", "Ru", "Ru", "Ru", "Ru", "Ru"], "positions_angstrom": [[2.48, 1.641, 5.5], [2.48, 8.208, 5.5], [3.483, 4.925, 5.5], [3.483, 11.491, 5.5], [5.156, 4.925, 6.723], [5.156, 11.491, 6.723], [3.689, 1.642, 6.557], [3.689, 8.208, 6.557], [4.838, 2.825, 6.553], [4.838, 9.391, 6.553], [4.838, 0.458, 6.553], [4.838, 7.025, 6.553], [0.808, 1.642, 6.723], [0.808, 8.208, 6.723], [2.274, 4.925, 6.557], [2.274, 11.491, 6.557], [1.126, 6.108, 6.553], [1.126, 12.674, 6.553], [1.126, 3.742, 6.553], [1.126, 10.308, 6.553], [2.705, 1.642, 7.901], [2.705, 8.208, 7.901], [3.259, 4.925, 7.901], [3.259, 11.492, 7.901], [5.618, 4.925, 8.747], [5.618, 11.492, 8.747], [0.346, 1.642, 8.747], [0.346, 8.208, 8.747], [2.237, 1.642, 9.956], [2.237, 8.208, 9.956], [0.746, 4.925, 9.956], [0.746, 11.492, 9.956], [1.82, 6.139, 9.956], [1.82, 12.706, 9.956], [1.82, 3.711, 9.956], [1.82, 10.277, 9.956], [3.728, 4.925, 9.956], [3.728, 11.492, 9.956], [5.219, 1.642, 9.956], [5.219, 8.208, 9.956], [4.144, 2.856, 9.956], [4.144, 9.423, 9.956], [4.144, 0.427, 9.956], [4.144, 6.994, 9.956], [5.637, 4.926, 11.167], [5.633, 11.491, 11.177], [0.329, 1.621, 11.176], [0.33, 8.23, 11.176], [2.65, 1.615, 12.046], [2.65, 8.24, 12.047], [3.299, 4.926, 11.969], [3.319, 11.492, 12.012], [5.225, 4.928, 13.244], [5.201, 11.494, 13.243], [4.835, 2.84, 13.182], [4.779, 9.427, 13.32], [3.72, 1.664, 13.267], [3.721, 8.191, 13.266], [4.778, 0.428, 13.319], [4.836, 7.015, 13.179], [0.747, 1.654, 13.252], [0.747, 8.2, 13.252], [2.253, 4.927, 13.205], [2.223, 11.494, 13.208], [1.166, 6.135, 13.219], [1.149, 12.71, 13.198], [1.165, 3.719, 13.22], [1.15, 10.277, 13.202], [2.615, 1.816, 14.47], [2.618, 8.04, 14.472], [3.426, 4.929, 14.314], [3.316, 11.497, 14.407], [6.074, 11.506, 16.384], [5.988, 7.045, 16.341], [5.989, 15.965, 16.341], [9.063, 11.506, 16.273], [9.019, 7.204, 16.314], [9.02, 15.805, 16.317], [7.537, 13.705, 16.213], [7.536, 9.307, 16.216], [7.53, 4.938, 16.367], [4.625, 13.689, 16.321], [4.624, 9.322, 16.319], [4.381, 4.937, 16.19], [6.066, 13.691, 18.35], [6.065, 9.321, 18.35], [6.016, 4.94, 18.342], [9.025, 13.695, 18.341], [9.025, 9.317, 18.34], [9.023, 4.94, 18.384], [7.557, 11.506, 18.342], [7.536, 7.132, 18.36], [7.536, 15.881, 18.361], [4.538, 11.506, 18.372], [4.544, 7.131, 18.376], [4.545, 15.881, 18.377], [6.045, 11.506, 20.426], [6.045, 7.129, 20.426], [6.045, 15.884, 20.426], [9.027, 11.506, 20.426], [9.027, 7.129, 20.426], [9.027, 15.884, 20.426], [7.536, 13.695, 20.426], [7.536, 9.318, 20.426], [7.536, 4.94, 20.426], [4.554, 13.695, 20.426], [4.554, 9.318, 20.426], [4.554, 4.94, 20.426], [6.045, 13.695, 22.531], [6.045, 9.318, 22.531], [6.045, 4.94, 22.531], [9.027, 13.695, 22.531], [9.027, 9.318, 22.531], [9.027, 4.94, 22.531], [7.536, 11.506, 22.531], [7.536, 7.129, 22.531], [7.536, 15.884, 22.531], [4.554, 11.506, 22.531], [4.554, 7.129, 22.531], [4.554, 15.884, 22.531]]}, "notes_on_the_results": {"warnings": ["By PET-MAD's energies of known phases, these two would react, by 0.14 eV an atom. This is their contact before any new phase has grown."]}, "run_times": ["search of a film's placings with PET-MAD (120 atoms): 72 s on 16 vCPUs (AMD EPYC).", "r²SCAN+rVV10 relaxation of a slab, 5 runs (48 to 120 atoms): 56 to 277 s each on 16 vCPUs (Intel Xeon).", "r²SCAN+rVV10 levels of a slab (120 atoms): 87 s on 16 vCPUs (Intel Xeon)."]}